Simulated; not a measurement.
{"formula": "BaSrTi2N4", "space_group": "P4mm", "property": "relaxed structure and formation energy", "method": {"name": "r²SCAN", "program": "dft", "known_error": "On compounds other than oxides and halides in our tests, it missed measured formation enthalpies by 0.06 eV per atom and volumes by 1.6% on average. Its competing phases and elements may have used one too. Put on one zero, their energies agreed within 0.13 meV per atom in nine of ten, but about one magnetic run in fifty ended in another state."}, "notes": ["A learned potential took the relaxation's first steps, and DFT finished it. No distortion of lower symmetry was looked for, except any that an order of spins or orbitals brings, so the crystal may be unstable against one.", "The hull is built from a list of measured and predicted phases of these elements, in the same method. Most of those were relaxed by a learned potential and then loosely by DFT, which in a few left the potential's cell as it was.", "In our tests the cohesive energies of 22 transition metals missed by 0.4 eV per atom on average, and a compound carries its elements' errors in proportion.", "A label such as Ti1 counts that element's sites, in the structure's order.", "The formation energy is relative to bcc Ba, fcc Sr (ferromagnetic in r²SCAN, unlike the real metal; the moments lower that metal by about 8 meV per Sr atom), ω-Ti (lower in r²SCAN than its usual form) and N₂ molecules.", "Our list of phases has no other structure of this formula, so none was compared.", "The gap in r²SCAN is typically 20 to 30% too narrow, by our tests."], "structure": {"cell": {"a": 3.935, "c": 7.887}, "sites": [["Ba", "1a", 0, 0, 0], ["Sr", "1b", 0.5, 0.5, 0.3329], ["Ti", "1a", 0, 0, 0.5777], ["Ti", "1b", 0.5, 0.5, 0.743], ["N", "1a", 0, 0, 0.3464], ["N", "1b", 0.5, 0.5, 0.973], ["N", "2c", 0.5, 0, 0.6579]], "relaxed_in": "r²SCAN", "before_relaxation": {"source": "a calculated one from the Open Quantum Materials Database", "space_group": "P4mm", "cell": {"a": 3.949, "c": 7.842}, "sites": [["Ba", "1a", 0, 0, 0], ["Sr", "1b", 0.5, 0.5, 0.3323], ["Ti", "1a", 0, 0, 0.58], ["Ti", "1b", 0.5, 0.5, 0.7452], ["N", "1a", 0, 0, 0.3441], ["N", "1b", 0.5, 0.5, 0.9809], ["N", "2c", 0.5, 0, 0.6608]]}}, "values": {"formation_energy_eV_per_atom": -1.553, "energy_above_hull_meV_per_atom": 14, "cohesive_energy_eV_per_atom": 5.6, "band_gap_eV": 1.12, "gap_is_direct": false, "least_direct_gap_eV": 1.2, "density_g_per_cm3": 5.12, "volume_Å3_per_atom": 15.26, "magnetic_order": "none", "dimensions_of_bonding": 3, "is_polar": true, "nearest_neighbours_Å": {"Ti–N": 1.81, "Ba–N": 2.73, "Sr–N": 2.78}, "neighbours": {"Ba": "5 N (1 at 2.73 and 4 at 2.79 Å) [BaN₅ square pyramid; 4 more N at 3.34 Å]", "Sr": "9 N (4 at 2.78, 1 at 2.84 and 4 at 3.23 Å) and 1 Ti at 3.23 Å", "Ti1 and Ti2": "5 N (1 at 1.81 to 1.82 and 4 at 2.07 to 2.08 Å) and 4 Ti at 3.07 Å [TiN₅ square pyramid]", "N1": "1 Ti at 1.82 Å, 1 Ba at 2.73 Å and 4 Sr at 2.78 Å", "N2": "1 Ti at 1.81 Å, 4 Ba at 2.79 Å and 1 Sr at 2.84 Å", "N3": "4 Ti (2 at 2.07 and 2 at 2.08 Å) and 2 Sr at 3.23 Å"}, "shortest_distances_of_other_pairs_Å": {"Ba–Ti": 3.33, "Ba–Sr": 3.83, "Ba–Ba": 3.93, "Sr–Sr": 3.93}, "lowest_mixture_of_other_formulas": [{"formula": "BaTiN2", "space_group": "P4/nmm", "share_of_atoms": 0.5, "formation_energy_eV_per_atom": -1.525, "structure_is_by_analogy": true}, {"formula": "SrTiN2", "space_group": "P4/nmm", "share_of_atoms": 0.5, "formation_energy_eV_per_atom": -1.609, "structure_is_from": "the Materials Project"}], "energy_above_that_mixture_meV_per_atom": 14}, "notes_on_the_results": {"notes": ["Through its 5 N, Ba shares edges with 4 Ba and 4 Sr, and corners with 4 Ba (Ba–N–Ba 171°) and 5 Ti. Through its 9 N, Sr shares faces with 4 Sr and 5 Ti, edges with 4 Ba, and corners with 4 Sr and 5 Ti. Through its 5 N, Ti1 shares faces with 4 Sr, edges with 4 Ti, and corners with 1 Ba and 4 Ti (Ti–N–Ti 144°). Through its 5 N, Ti2 shares a face with 1 Sr, edges with 4 Ti, and corners with 4 Ba, 5 Sr and 4 Ti (Ti–N–Ti 142°).", "No lower state came from starting with parallel or opposed spins.", "The band gap is indirect, from M to Γ. The least direct gap lies at Z."]}, "run_times": {"relaxation_and_ground_state": ["The learned potential PET-MAD, first guess at the structure, which DFT may not use (8 atoms): 12 s on 4 vCPUs (AMD EPYC).", "r²SCAN single point, 4 runs (8 atoms): from 5 s (75 k-points, light settings) to 13 s (75 k-points, spin-polarised, light settings) on 4 vCPUs (AMD EPYC), summing to 38 s.", "r²SCAN relaxation (8 atoms, 64 k-points, 6 steps): 11 s on 4 vCPUs (AMD EPYC).", "r²SCAN single point with band energies, 2 runs (8 atoms, 64 k-points): 8 s (bands at 16 k-points) and 11 s (bands at 70 k-points) on 4 vCPUs (AMD EPYC).", "Together these used 5.3 vCPU-minutes."]}}